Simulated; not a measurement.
{"material": "amorphous SiO₂/largely crystalline HfO₂ with an oxide layer of 50% P and 50% Tc", "family": "dipole layers between amorphous silica and largely crystalline hafnia", "design": {"dopant": "P", "codopant": "Tc", "share": 50}, "added_cations_1e14_per_cm2": {"P": 3.63, "Tc": 3.63}, "method": "Learned potentials made this structure. NEP89 quenched the two films, and PET-MAD relaxed them, and then, with every mass set to 25 u, melted the middle of the stack at 5000 K, held it at 3200 K for 4.5 ps, cooled it to 1400 K in 9 ps and then to 100 K, and relaxed it. r²SCAN at 500 eV (PAW, Γ point, dipole correction) then relaxed it for up to 12 steps, towards 0.12 eV/Å. Atoms tagged 0 stayed where the potentials put them, and those tagged 2 moved as one body. The undoped stacks' and crystalline oxides' values were calculated beforehand in the DFT code, with the same PAW files. A threshold shift is the vacuum step of a blank, which is the same stack with a layer of HfO₂, less this stack's. In trials with P alone, no chain of bonds joined the silica to the hafnia in 3 of 16 cells. The shift of such a cell is that of two separate faces with the oxide between them, and not of a bonded gate stack. In trials with Tc alone, no chain of bonds joined the silica to the hafnia in 8 of 11 cells. The shift of such a cell is that of two separate faces with the oxide between them, and not of a bonded gate stack.", "check_against_measurements": "This method missed its check: for six elements, differences between mean shifts were 0.32 V off, where 0.25 was allowed and predicting no change gives 0.44. That supports a large change's direction, and not its size. The other quantities are unchecked. No measured shift was compared for P. No measured shift was compared for Tc.", "limits": "There is no silicon channel, gate metal or fixed charge, and the layer was put at the interface by hand. The potentials have no explicit long-range electrostatics. PET-MAD's energies favour large dipoles more than r²SCAN's do, so it probably exaggerates differences between layers. The slab's free faces can set its gap. The melt's height is fixed by an assumed volume for each oxide, which the added thickness mostly repeats.", "note": "This is one small glass. Its step scatters from glass to glass by 0.6 to 1.2 V, depending on the layer, so only the mean of many is a prediction. A state's shares are as the DFT code divides it among the atoms, and another division would give other shares.", "zero_of_the_shifts": "The blank only adds HfO₂ to HfO₂, which should shift nothing, yet its vacuum step lies 0.26 ± 0.05 V from that of the stack with no layer, for an unknown cause. So the zero of these shifts is unsure by about that much, and those from the blank were mostly more negative than the measured ones.", "r2SCAN": {"vacuum_step_hafnia_less_silica_eV": -1.786, "slab_gap_eV": 1.662, "highest_filled_state_shares": {"Si": 0.0, "O": 0.93, "Hf": 0.06, "P": 0.0, "Tc": 0.0}, "lowest_empty_state_shares": {"Si": 0.0, "O": 0.49, "Hf": 0.01, "P": 0.01, "Tc": 0.5}, "threshold_shift_V": 0.824, "largest_force_left_eV_per_angstrom": 0.164, "dopants": {"P": {"effective_coordination_number": 3.87, "oxygen_bond_angstrom": 1.534, "share_of_its_oxygens_on_Si": 0.0, "share_of_its_oxygens_on_Hf": 0.6}, "Tc": {"effective_coordination_number": 3.68, "oxygen_bond_angstrom": 1.709, "share_of_its_oxygens_on_Si": 0.0, "share_of_its_oxygens_on_Hf": 0.27}}, "Si_O_Si_bridges": 48, "oxygens_on_one_Si": 0, "O_O_bonds": 0}, "structure_from_the_learned_potentials": {"cell_angstrom": [10.5, 10.5, 31.0], "elements": "Si O Si O O Si Si O Si O O O O Si O Si O O O O Si O Si O O Si Si Si O O O O Si O O Si O O O Si O O O Si O Si O O O O O O O Si Si O O O O O O O Si Si Si O Si O O Si O O Hf Hf Hf Hf Hf O O O Hf Hf O Hf Hf O O O O O O Hf O O O O O O Hf Hf O Hf O O O O O O Hf O O O Hf O Hf O Hf Hf O O O O O Hf O Hf O O O O O Hf Hf O Hf Hf O O O O O O O O P O O O P P O O O O O O Tc O O O O O O Tc O O P Tc O O Tc O O O O O", "tags": "11110010100100000000010111100001010100101010001010110011000111111111001122212222211122112112121211111212111212122212112122121212122112212111212211111111111111111111111111111111", "positions_angstrom": [[7.03, 4.747, 8.889], [5.12, 2.417, 11.624], [1.321, 0.898, 11.382], [1.128, 9.949, 12.136], [0.617, 8.298, 5.545], [5.634, 7.336, 8.226], [5.34, 4.011, 11.251], [6.863, 6.361, 8.675], [10.244, 9.168, 11.704], [8.092, 10.269, 7.622], [0.619, 5.64, 5.681], [5.033, 8.071, 9.529], [3.835, 1.949, 5.055], [0.667, 4.243, 6.511], [4.625, 6.351, 7.4], [8.202, 0.136, 6.027], [4.425, 3.103, 7.296], [7.179, 9.641, 5.215], [0.771, 4.534, 8.109], [8.822, 2.155, 8.256], [4.677, 1.736, 8.135], [5.676, 4.184, 9.64], [8.435, 2.931, 6.889], [2.53, 8.881, 9.433], [6.662, 4.572, 12.036], [2.924, 6.017, 11.29], [4.05, 1.326, 11.037], [1.352, 7.004, 6.141], [7.817, 1.752, 5.904], [5.42, 7.312, 5.054], [9.778, 3.491, 6.189], [10.389, 9.094, 10.058], [3.579, 0.453, 5.698], [8.217, 2.561, 12.025], [2.006, 3.444, 6.078], [3.829, 8.72, 10.4], [9.753, 10.49, 5.547], [1.272, 7.04, 7.774], [2.557, 5.766, 9.713], [5.799, 8.831, 5.62], [4.299, 10.182, 11.027], [2.869, 7.014, 5.592], [2.678, 1.601, 11.875], [7.788, 0.97, 8.67], [6.238, 1.427, 8.459], [0.658, 9.84, 6.043], [8.214, 4.375, 9.948], [2.009, 0.063, 5.488], [0.009, 6.201, 10.021], [0.725, 9.852, 7.652], [8.112, 0.705, 10.204], [9.323, 4.798, 18.859], [3.978, 0.544, 7.276], [3.627, 3.347, 5.901], [10.484, 6.163, 11.655], [1.44, 0.664, 9.777], [5.976, 8.555, 7.213], [4.214, 4.76, 5.302], [7.401, 4.099, 7.412], [10.072, 7.647, 12.221], [9.065, 10.196, 12.22], [3.878, 1.812, 9.513], [8.172, 4.138, 11.574], [1.151, 5.889, 8.92], [8.935, 1.192, 11.524], [4.056, 4.917, 11.669], [1.142, 9.693, 9.184], [9.38, 5.068, 12.157], [4.566, 9.791, 5.137], [4.319, 6.324, 5.797], [10.468, 1.76, 11.517], [2.007, 8.422, 15.235], [6.864, 4.398, 24.415], [9.452, 2.645, 25.513], [4.201, 9.647, 25.506], [5.524, 5.974, 21.808], [9.454, 9.644, 25.511], [8.305, 0.898, 25.939], [5.455, 6.146, 23.93], [2.734, 6.147, 24.126], [1.618, 4.398, 24.417], [7.914, 4.142, 20.304], [5.386, 1.862, 16.844], [10.466, 2.66, 21.798], [9.451, 6.144, 25.513], [5.495, 4.401, 25.89], [6.602, 2.571, 20.415], [1.403, 4.462, 22.281], [0.245, 7.9, 25.879], [1.209, 7.91, 22.272], [1.76, 4.298, 16.032], [1.618, 7.898, 24.41], [7.259, 0.724, 18.506], [8.304, 4.398, 25.941], [3.757, 8.412, 21.19], [0.244, 4.393, 25.887], [9.063, 9.675, 20.373], [1.393, 0.929, 22.278], [5.64, 9.731, 18.419], [2.637, 4.324, 20.546], [9.105, 2.461, 20.253], [6.867, 7.893, 24.411], [3.888, 6.162, 20.375], [2.731, 2.65, 24.129], [6.428, 9.492, 16.455], [6.594, 0.847, 22.288], [9.966, 1.201, 18.049], [0.206, 2.64, 23.931], [5.172, 2.649, 21.807], [7.985, 6.144, 24.119], [4.141, 4.432, 22.038], [5.452, 2.656, 23.93], [6.868, 0.898, 24.411], [2.731, 9.648, 24.118], [0.147, 9.702, 21.706], [5.494, 0.899, 25.878], [7.959, 0.864, 20.718], [5.166, 9.778, 21.8], [8.305, 7.891, 25.939], [4.295, 0.04, 19.635], [7.98, 2.649, 24.125], [3.054, 7.901, 25.936], [7.99, 1.868, 15.953], [4.202, 2.649, 25.516], [3.85, 2.759, 20.236], [1.615, 0.897, 24.412], [7.404, 8.374, 18.294], [3.054, 0.896, 25.937], [9.378, 0.902, 22.17], [0.203, 9.649, 23.926], [5.495, 7.898, 25.882], [7.887, 7.965, 20.357], [2.621, 1.02, 20.451], [3.054, 4.401, 25.946], [4.203, 6.148, 25.515], [0.054, 6.247, 21.935], [5.454, 9.643, 23.923], [2.592, 4.608, 18.452], [6.863, 4.485, 15.267], [6.669, 4.354, 22.246], [0.21, 6.143, 23.932], [6.365, 7.878, 22.176], [0.245, 0.893, 25.885], [7.977, 9.645, 24.129], [10.307, 5.935, 18.926], [0.624, 6.004, 17.584], [9.12, 7.597, 21.885], [9.019, 9.166, 16.419], [1.996, 5.15, 17.182], [3.707, 7.626, 19.854], [3.821, 9.231, 17.024], [1.024, 9.162, 17.524], [4.017, 0.915, 22.058], [1.52, 5.822, 12.114], [6.572, 9.642, 20.336], [1.241, 10.121, 20.126], [6.17, 5.908, 15.828], [2.49, 7.799, 18.999], [5.004, 6.436, 14.742], [2.252, 1.243, 18.185], [7.487, 7.214, 16.053], [3.458, 7.557, 11.491], [1.352, 2.71, 20.362], [7.006, 2.037, 17.292], [7.274, 3.541, 18.074], [9.341, 4.519, 21.722], [7.694, 8.643, 16.761], [0.87, 0.528, 17.44], [9.618, 7.236, 19.239], [0.976, 0.885, 15.816], [2.437, 8.254, 16.835], [2.868, 6.457, 16.773], [6.978, 6.036, 20.314], [4.987, 7.902, 19.052], [0.862, 5.702, 20.063], [5.432, 5.592, 17.3]]}, "structure_after_r2SCAN": {"cell_angstrom": [10.5, 10.5, 31.0], "elements": "Si O Si O O Si Si O Si O O O O Si O Si O O O O Si O Si O O Si Si Si O O O O Si O O Si O O O Si O O O Si O Si O O O O O O O Si Si O O O O O O O Si Si Si O Si O O Si O O Hf Hf Hf Hf Hf O O O Hf Hf O Hf Hf O O O O O O Hf O O O O O O Hf Hf O Hf O O O O O O Hf O O O Hf O Hf O Hf Hf O O O O O Hf O Hf O O O O O Hf Hf O Hf Hf O O O O O O O O P O O O P P O O O O O O Tc O O O O O O Tc O O P Tc O O Tc O O O O O", "tags": "11110010100100000000010111100001010100101010001010110011000111111111001122212222211122112112121211111212111212122212112122121212122112212111212211111111111111111111111111111111", "positions_angstrom": [[7.026, 4.747, 8.882], [5.125, 2.414, 11.615], [1.324, 0.905, 11.378], [1.122, 9.956, 12.134], [0.617, 8.298, 5.545], [5.634, 7.336, 8.226], [5.333, 4.007, 11.235], [6.863, 6.361, 8.675], [10.24, 9.176, 11.695], [8.092, 10.269, 7.622], [0.619, 5.64, 5.681], [5.028, 8.062, 9.53], [3.835, 1.949, 5.055], [0.667, 4.243, 6.511], [4.625, 6.351, 7.4], [8.202, 0.136, 6.027], [4.425, 3.103, 7.296], [7.179, 9.641, 5.215], [0.771, 4.534, 8.109], [8.822, 2.155, 8.256], [4.677, 1.736, 8.135], [5.67, 4.184, 9.63], [8.435, 2.931, 6.889], [2.523, 8.876, 9.438], [6.655, 4.566, 12.019], [2.92, 6.012, 11.281], [4.051, 1.323, 11.033], [1.352, 7.004, 6.141], [7.817, 1.752, 5.904], [5.42, 7.312, 5.054], [9.778, 3.491, 6.189], [10.386, 9.106, 10.057], [3.579, 0.453, 5.698], [8.221, 2.566, 12.028], [2.006, 3.444, 6.078], [3.826, 8.715, 10.397], [9.753, 10.49, 5.547], [1.272, 7.04, 7.774], [2.553, 5.763, 9.711], [5.799, 8.831, 5.62], [4.293, 10.178, 11.021], [2.869, 7.014, 5.592], [2.683, 1.599, 11.874], [7.788, 0.97, 8.67], [6.238, 1.427, 8.459], [0.658, 9.84, 6.043], [8.208, 4.366, 9.943], [2.009, 0.063, 5.488], [0.01, 6.213, 10.017], [0.725, 9.852, 7.652], [8.116, 0.707, 10.206], [9.536, 4.454, 18.712], [3.978, 0.544, 7.276], [3.627, 3.347, 5.901], [10.484, 6.169, 11.644], [1.445, 0.667, 9.778], [5.976, 8.555, 7.213], [4.214, 4.76, 5.302], [7.401, 4.099, 7.412], [10.079, 7.655, 12.223], [9.063, 10.202, 12.23], [3.874, 1.813, 9.512], [8.166, 4.137, 11.565], [1.151, 5.888, 8.913], [8.936, 1.197, 11.522], [4.05, 4.91, 11.662], [1.144, 9.698, 9.182], [9.368, 5.085, 12.146], [4.566, 9.791, 5.137], [4.319, 6.324, 5.797], [10.467, 1.76, 11.51], [2.519, 8.047, 14.771], [7.056, 4.068, 24.223], [9.643, 2.315, 25.322], [4.393, 9.317, 25.315], [5.736, 5.654, 21.606], [9.645, 9.314, 25.319], [8.496, 0.568, 25.747], [5.647, 5.816, 23.739], [2.925, 5.817, 23.934], [1.809, 4.068, 24.226], [8.109, 3.851, 20.159], [5.51, 1.995, 16.442], [10.693, 2.311, 21.591], [9.642, 5.814, 25.321], [5.687, 4.07, 25.698], [6.791, 2.27, 20.284], [1.621, 4.128, 22.054], [0.436, 7.57, 25.688], [1.432, 7.574, 22.106], [1.883, 3.832, 15.878], [1.809, 7.568, 24.218], [7.206, 0.648, 18.243], [8.495, 4.068, 25.75], [3.989, 8.224, 20.803], [0.436, 4.063, 25.696], [9.222, 9.394, 20.12], [1.578, 0.622, 22.057], [5.787, 9.495, 18.105], [2.845, 4.008, 20.3], [9.286, 2.161, 20.088], [7.058, 7.563, 24.22], [4.126, 5.898, 20.152], [2.922, 2.32, 23.938], [6.864, 9.481, 16.171], [6.779, 0.496, 22.11], [9.866, 1.06, 17.836], [0.398, 2.31, 23.74], [5.321, 2.3, 21.596], [8.177, 5.814, 23.928], [4.347, 4.118, 21.791], [5.644, 2.326, 23.739], [7.06, 0.568, 24.22], [2.922, 9.318, 23.927], [0.312, 9.347, 21.507], [5.685, 0.569, 25.687], [8.129, 0.571, 20.515], [5.425, 9.396, 21.675], [8.496, 7.56, 25.747], [4.308, -0.142, 18.937], [8.172, 2.319, 23.933], [3.246, 7.571, 25.745], [8.164, 1.997, 15.867], [4.393, 2.319, 25.324], [4.027, 2.437, 20.006], [1.807, 0.567, 24.22], [7.718, 8.228, 18.001], [3.246, 0.566, 25.746], [9.554, 0.564, 21.958], [0.395, 9.319, 23.734], [5.687, 7.568, 25.691], [8.088, 7.68, 20.043], [2.771, 0.652, 20.089], [3.245, 4.071, 25.755], [4.394, 5.818, 25.324], [0.279, 5.913, 21.745], [5.645, 9.313, 23.732], [2.825, 4.343, 18.222], [7.656, 4.714, 14.742], [6.868, 4.055, 22.063], [0.402, 5.813, 23.741], [6.572, 7.567, 21.984], [0.436, 0.563, 25.694], [8.169, 9.315, 23.938], [10.487, 5.616, 18.7], [0.796, 5.618, 17.356], [9.384, 7.306, 21.536], [9.456, 9.353, 16.486], [2.151, 4.778, 16.946], [3.992, 7.331, 19.53], [4.216, 8.752, 16.631], [1.369, 8.784, 16.982], [4.223, 0.502, 21.637], [1.516, 5.822, 12.113], [6.681, 9.396, 20.068], [1.44, 9.684, 19.962], [6.895, 6.128, 15.222], [2.826, 7.454, 18.601], [5.894, 6.7, 14.01], [1.971, 0.716, 17.797], [8.216, 7.399, 15.662], [3.451, 7.55, 11.49], [1.541, 2.379, 20.094], [7.045, 2.053, 17.107], [7.244, 3.495, 18.031], [9.559, 4.213, 21.554], [8.112, 8.693, 16.575], [0.537, 0.185, 17.028], [9.758, 6.922, 18.871], [0.637, 0.781, 15.484], [2.755, 7.889, 16.411], [2.985, 6.051, 16.383], [7.198, 5.752, 20.13], [5.31, 7.605, 18.788], [1.051, 5.464, 19.84], [5.967, 5.822, 16.584]]}, "run_times": ["melt and quench of 2 cells with the learned potential PET-MAD, 64 runs (176 atoms): 3,109 to 8,227 s each on 4 vCPUs (AMD EPYC, Intel Xeon).", "r²SCAN relaxation, 126 runs (176 atoms): 161 to 2,006 s each on 16 vCPUs (AMD EPYC, Intel Xeon).", "HSE06 single point, 3 runs (176 atoms): 823 to 1,023 s each on 16 vCPUs (AMD EPYC)."]}